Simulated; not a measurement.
{"formula": "HfZrNi2", "space_group": "Amm2", "property": "relaxed structure and formation energy", "method": {"name": "r²SCAN", "program": "dft", "known_error": "On alloys and other crystals with few anions or none in our tests, it missed measured formation enthalpies by 0.05 eV per atom and volumes by 1.5% on average. Its competing phases and elements may have used any of our builds. Put on one zero, their energies agreed within 0.13 meV per atom in nine of ten, but about one magnetic run in fifty ended in another state."}, "notes": ["A learned potential took the relaxation's first steps, and DFT finished it. No distortion of lower symmetry was looked for, except any that an order of spins or orbitals brings, so the crystal may be unstable against one.", "The values with spin–orbit coupling rest on a further run, with no atom moved. All the others leave it out.", "The hull is built from a list of measured and predicted phases of these elements, in the same method. Most of those were relaxed by a learned potential and then loosely by DFT, which in a few left the potential's cell as it was.", "In our tests the cohesive energies of 22 transition metals missed by 0.4 eV per atom on average, and a compound carries its elements' errors in proportion.", "The states at the Fermi level are averaged over about 0.1 eV.", "A label such as Ni1 counts that element's sites, in the structure's order.", "The formation energy is relative to hcp Hf, ω-Zr (lower in r²SCAN than its usual form) and ferromagnetic fcc Ni."], "structure": {"cell": {"a": 4.043, "b": 3.24, "c": 9.928}, "sites": [["Hf", "2a", 0, 0, 0], ["Zr", "2b", 0.5, 0, 0.2776], ["Ni", "2a", 0, 0, 0.7213], ["Ni", "2b", 0.5, 0, 0.5544]], "relaxed_in": "r²SCAN", "before_relaxation": {"source": "a calculated one from the Alexandria database", "space_group": "Amm2", "cell": {"a": 4.086, "b": 3.281, "c": 9.899}, "sites": [["Hf", "2a", 0, 0, 0], ["Zr", "2b", 0.5, 0, 0.2794], ["Ni", "2a", 0, 0, 0.7213], ["Ni", "2b", 0.5, 0, 0.5547]]}}, "values": {"formation_energy_eV_per_atom": -0.477, "energy_above_hull_meV_per_atom": 1, "cohesive_energy_eV_per_atom": 5.82, "band_gap_eV": 0.0, "states_at_fermi_level_per_eV_per_atom": 0.5, "unenhanced_sommerfeld_coefficient_mJ_per_K2_per_mol_of_atoms": 1.19, "density_g_per_cm3": 9.89, "volume_Å3_per_atom": 16.26, "magnetic_order": "none", "formation_energy_with_spin_orbit_eV_per_atom": -0.482, "band_gap_with_spin_orbit_eV": 0.0, "states_at_fermi_level_with_spin_orbit_per_eV_per_atom": 0.51, "dimensions_of_bonding": 3, "is_polar": true, "nearest_neighbours_Å": {"Ni–Ni": 2.61, "Hf–Ni": 2.65, "Zr–Ni": 2.65}, "neighbours": {"Hf": "7 Ni (4 at 2.65, 2 at 2.73 and 1 at 2.77 Å), 2 Hf at 3.24 Å and 6 Zr (4 at 3.40 and 2 at 3.42 Å)", "Zr": "7 Ni (4 at 2.65, 2 at 2.74 and 1 at 2.75 Å), 2 Zr at 3.24 Å and 6 Hf (4 at 3.40 and 2 at 3.42 Å)", "Ni1": "2 Ni at 2.61 Å, 4 Zr at 2.65 Å and 3 Hf (2 at 2.73 and 1 at 2.77 Å)", "Ni2": "2 Ni at 2.61 Å, 4 Hf at 2.65 Å and 3 Zr (2 at 2.74 and 1 at 2.75 Å)"}, "lowest_mixture_of_other_formulas": [{"formula": "HfNi", "space_group": "Cmcm", "share_of_atoms": 0.5, "formation_energy_eV_per_atom": -0.5, "structure_is_from": "the Materials Project"}, {"formula": "ZrNi", "space_group": "Cmcm", "share_of_atoms": 0.5, "formation_energy_eV_per_atom": -0.456, "structure_is_from": "the Materials Project"}], "energy_above_that_mixture_meV_per_atom": 1}, "notes_on_the_results": {"notes": ["Learned potentials relaxed some other structures of this formula and put them higher, and DFT didn't calculate them. The nearest is in space group Fm-3m, and is estimated to lie about 125 meV per atom higher.", "The relaxed crystal is itself among the listed phases, one from Alexandria.", "No lower state came from starting with parallel or opposed spins."]}, "run_times": {"relaxation_and_ground_state": ["The learned potential PET-OMat, first guess at the structure, which DFT may not use (4 atoms): 9 s on 4 vCPUs (AMD EPYC).", "r²SCAN single point, 11 runs: from 9 s (4 atoms, 480 k-points, light settings) to 43 s (8 atoms, 240 k-points, spin-polarised, light settings) on 4 vCPUs (AMD EPYC), summing to 3.7 min.", "r²SCAN relaxation (4 atoms, 576 k-points, 5 steps): 24 s on 4 vCPUs (AMD EPYC).", "r²SCAN relaxation (4 atoms, 3,300 k-points, 5 steps): 26 s on 16 vCPUs (AMD EPYC).", "r²SCAN single point with band energies (4 atoms, 672 k-points, bands at 509 k-points): 27 s on 4 vCPUs (AMD EPYC).", "r²SCAN single point with density of states (4 atoms, 2,058 k-points): 40 s on 4 vCPUs (AMD EPYC).", "r²SCAN+SOC single point with density of states (4 atoms, 2,058 k-points): 37 s on 16 vCPUs (AMD EPYC).", "Together these used 38 vCPU-minutes."]}}